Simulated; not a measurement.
{"material": "amorphous Si₀.₅Sm₀.₅O₁.₂₇N₀.₃₂ on GaN", "family": "amorphous insulators on GaN and silicon carbide", "design": {"channel": "GaN", "host": "Sm", "guest": "Si", "share": 0.5, "nitrogen": 0.2}, "what": "one periodic stack of amorphous Si₀.₅Sm₀.₅O₁.₂₇N₀.₃₂ and GaN(0001), with two interfaces", "formula": "Ga120Sm22H18N136O62Si22", "method": "Quenched from the melt with the learned potential PET-MAD, and partly relaxed in r²SCAN (our DFT code) with the channel's inner planes held. The barriers use this stack's line-up, HSE06 edges for the channel, and dielectric-dependent PBE0 edges for the vibrating glass. The channel is two mirrored halves, whose backs are capped with hydrogen and face each other across a gap.", "check_against_measurements": {"summary": "Barriers for holes were compared with 18 photoemission values from three groups, mostly of simple oxides on GaN. A change of insulator within one group's values was 0.63 eV off, against 1.03 eV for predicting no change, but among the metal oxides alone it was hardly better than predicting no change. Barriers for electrons failed the same check (1.6 eV off, no better than no change), and oxynitrides, the interface's own dipole and the other properties are unchecked.", "properties": {"barrier for holes": {"bar": "missed, with an error in a change of 0.63 eV, where 0.5 was allowed and predicting no change gives 1.03", "least_change_taken_as_resolved": "0.65 eV"}}, "failed": {"barrier for electrons": "an error in a change of 1.63 eV, against a bar of 0.50 and 1.60 for predicting no change"}}, "known_limit": "Against 12 measured cases on GaN and SiC, ten of this method's conduction edges were within about 0.8 eV, as often high as low. MgO's was about 3 eV too low, and that of an oxide of Al and Ti 1.5 eV too high. So a change in the barrier for electrons between insulators was no better than predicting none. Where our DFT code holds a lanthanide's 4f shell in the core, it uses pslibrary's PAW files with an added f projector. That projector was set by agreement with VASP, so a repeat in VASP isn't wholly independent.", "caveats": ["The learned potential treated Sm as Y. DFT has Sm with its 4f shell in the core, so the edges leave out any 4f levels.", "By our own rule, a cell is partly crystallised if its cations' strongest Bragg peak is over half a perfect crystal's. Glassy ones have 0.15 to 0.4 of it, and some lie between.", "The hybrid's gaps of these glasses can miss those of real films by about 2 eV either way. Silica's is 9.9 eV against a measured 8.9 (Afanas'ev and Stesmans, 2000), and MgO's barriers on GaN are 2.3 eV for holes and 0.1 for electrons, against a measured 1.2 and 2.8 (Supardan and colleagues, 2019)."], "against_photoemission": "This very pair wasn't compared. In the check's SiO₂ on GaN, the barrier for holes is within 0.1 eV of the median of 2 series of measurements (whose values span 1.2 eV). Nitrogen moves the valence edge, and this design may miss by another amount.", "quench_ps": 13.8, "partly_crystallised": false, "strongest_bragg_peak_of_the_cations": 0.238, "barriers_ev": {"electrons": 1.845, "holes": 0.436}, "r2scan_gap_at_one_k_point_ev": 1.731, "largest_force_left_ev_angstrom": 0.468, "structure_from_learned_potential": {"lattice_angstrom": [[9.567, 5.524, 0.0], [-9.567, 5.524, 0.0], [0.0, 0.0, 46.758]], "sites_fractional": [["Ga", 0.9935, 0.4921, 0.6027], ["Ga", 0.1687, 0.8327, 0.602], ["Ga", 0.0117, 0.0069, 0.5994], ["Ga", 0.1613, 0.3334, 0.6028], ["Ga", 0.3346, 0.6673, 0.5937], ["Ga", 0.3329, 0.1902, 0.6033], ["Ga", 0.5092, 0.5055, 0.5975], ["Ga", 0.6732, 0.8367, 0.5975], ["Ga", 0.4978, 0.0027, 0.5989], ["Ga", 0.6535, 0.3207, 0.6015], ["Ga", 0.8412, 0.6723, 0.598], ["Ga", 0.83, 0.1643, 0.6009], ["N", 0.1633, 0.6613, 0.5872], ["N", 0.3306, 0.0079, 0.5889], ["N", 0.1693, 0.178, 0.5843], ["N", 0.3352, 0.501, 0.5877], ["N", 0.5017, 0.8354, 0.5863], ["N", 0.5027, 0.3387, 0.5852], ["N", 0.6727, 0.6714, 0.5844], ["N", 0.8388, 0.0025, 0.5862], ["N", 0.6644, 0.1645, 0.5854], ["N", 0.8279, 0.4943, 0.5894], ["N", 0.0073, 0.8351, 0.5854], ["N", 0.9965, 0.3342, 0.5864], ["Ga", 0.1639, 0.6657, 0.5443], ["Ga", 0.3318, 0.0021, 0.546], ["Ga", 0.1677, 0.1685, 0.5443], ["Ga", 0.3322, 0.4971, 0.5443], ["Ga", 0.5015, 0.8351, 0.5435], ["Ga", 0.4997, 0.3324, 0.5442], ["Ga", 0.6677, 0.6671, 0.5434], ["Ga", 0.8358, 0.0019, 0.5446], ["Ga", 0.6673, 0.1671, 0.5443], ["Ga", 0.8323, 0.498, 0.5456], ["Ga", 0.0015, 0.8346, 0.5443], ["Ga", 1.0, 0.3333, 0.5452], ["N", 0.0, 0.5, 0.5308], ["N", 0.1667, 0.8333, 0.5308], ["N", 0.0, 0.0, 0.5308], ["N", 0.1667, 0.3333, 0.5308], ["N", 0.3333, 0.6667, 0.5308], ["N", 0.3333, 0.1667, 0.5308], ["N", 0.5, 0.5, 0.5308], ["N", 0.6667, 0.8333, 0.5308], ["N", 0.5, 0.0, 0.5308], ["N", 0.6667, 0.3333, 0.5308], ["N", 0.8333, 0.6667, 0.5308], ["N", 0.8333, 0.1667, 0.5308], ["Ga", 0.0, 0.5, 0.489], ["Ga", 0.1667, 0.8333, 0.489], ["Ga", 0.0, 0.0, 0.489], ["Ga", 0.1667, 0.3333, 0.489], ["Ga", 0.3333, 0.6667, 0.489], ["Ga", 0.3333, 0.1667, 0.489], ["Ga", 0.5, 0.5, 0.489], ["Ga", 0.6667, 0.8333, 0.489], ["Ga", 0.5, 0.0, 0.489], ["Ga", 0.6667, 0.3333, 0.489], ["Ga", 0.8333, 0.6667, 0.489], ["Ga", 0.8333, 0.1667, 0.489], ["N", 0.1667, 0.6667, 0.4753], ["N", 0.3333, 1.0, 0.4753], ["N", 0.1667, 0.1667, 0.4753], ["N", 0.3333, 0.5, 0.4753], ["N", 0.5, 0.8333, 0.4753], ["N", 0.5, 0.3333, 0.4753], ["N", 0.6667, 0.6667, 0.4753], ["N", 0.8333, 1.0, 0.4753], ["N", 0.6667, 0.1667, 0.4753], ["N", 0.8333, 0.5, 0.4753], ["N", 0.0, 0.8333, 0.4753], ["N", 1.0, 0.3333, 0.4753], ["Ga", 0.1667, 0.6667, 0.4334], ["Ga", 0.3333, 1.0, 0.4334], ["Ga", 0.1667, 0.1667, 0.4334], ["Ga", 0.3333, 0.5, 0.4334], ["Ga", 0.5, 0.8333, 0.4334], ["Ga", 0.5, 0.3333, 0.4334], ["Ga", 0.6667, 0.6667, 0.4334], ["Ga", 0.8333, 1.0, 0.4334], ["Ga", 0.6667, 0.1667, 0.4334], ["Ga", 0.8333, 0.5, 0.4334], ["Ga", 0.0, 0.8333, 0.4334], ["Ga", 1.0, 0.3333, 0.4334], ["N", 0.0, 0.5, 0.4197], ["N", 0.1667, 0.8333, 0.4197], ["N", 0.0, 0.0, 0.4197], ["N", 0.1667, 0.3333, 0.4197], ["N", 0.3333, 0.6667, 0.4197], ["N", 0.3333, 0.1667, 0.4197], ["N", 0.5, 0.5, 0.4197], ["N", 0.6667, 0.8333, 0.4197], ["N", 0.5, 0.0, 0.4197], ["N", 0.6667, 0.3333, 0.4197], ["N", 0.8333, 0.6667, 0.4197], ["N", 0.8333, 0.1667, 0.4197], ["Ga", 0.0, 0.5, 0.3779], ["Ga", 0.1667, 0.8333, 0.3779], ["Ga", 0.0, 0.0, 0.3779], ["Ga", 0.1667, 0.3333, 0.3779], ["Ga", 0.3333, 0.6667, 0.3779], ["Ga", 0.3333, 0.1667, 0.3779], ["Ga", 0.5, 0.5, 0.3779], ["Ga", 0.6667, 0.8333, 0.3779], ["Ga", 0.5, 0.0, 0.3779], ["Ga", 0.6667, 0.3333, 0.3779], ["Ga", 0.8333, 0.6667, 0.3779], ["Ga", 0.8333, 0.1667, 0.3779], ["N", 0.1667, 0.6667, 0.3642], ["N", 0.3333, 1.0, 0.3642], ["N", 0.1667, 0.1667, 0.3642], ["N", 0.3333, 0.5, 0.3642], ["N", 0.5, 0.8333, 0.3642], ["N", 0.5, 0.3333, 0.3642], ["N", 0.6667, 0.6667, 0.3642], ["N", 0.8333, 1.0, 0.3642], ["N", 0.6667, 0.1667, 0.3642], ["N", 0.8333, 0.5, 0.3642], ["N", 0.0, 0.8333, 0.3642], ["N", 1.0, 0.3333, 0.3642], ["H", 0.3333, 1.0, 0.3424], ["H", 0.1667, 0.1667, 0.3424], ["H", 0.3333, 0.5, 0.3424], ["H", 0.5, 0.8333, 0.3424], ["H", 0.6667, 0.6667, 0.3424], ["H", 0.6667, 0.1667, 0.3424], ["H", 0.8333, 0.5, 0.3424], ["H", 0.0, 0.8333, 0.3424], ["H", 1.0, 0.3333, 0.3424], ["Ga", 0.0022, 0.5003, 0.0037], ["Ga", 0.1693, 0.833, 0.9958], ["Ga", 0.0, 0.9948, 0.9968], ["Ga", 0.1649, 0.3324, 0.0004], ["Ga", 0.3317, 0.6646, 0.9982], ["Ga", 0.3386, 0.17, 0.9979], ["Ga", 0.4934, 0.5005, 0.0035], ["Ga", 0.6644, 0.8344, 0.0076], ["Ga", 0.5066, 0.0075, 0.0018], ["Ga", 0.6735, 0.3337, 0.0035], ["Ga", 0.8281, 0.6647, 0.9934], ["Ga", 0.8407, 0.1722, 0.9992], ["N", 0.1705, 0.6701, 0.0137], ["N", 0.3353, 0.0018, 0.0127], ["N", 0.1665, 0.1636, 0.0121], ["N", 0.3293, 0.5001, 0.0157], ["N", 0.4975, 0.8345, 0.0142], ["N", 0.504, 0.3361, 0.0138], ["N", 0.6665, 0.6669, 0.0132], ["N", 0.8354, 0.001, 0.0126], ["N", 0.6737, 0.1682, 0.0157], ["N", 0.8346, 0.5061, 0.0138], ["N", 0.9971, 0.8277, 0.0114], ["N", 0.0008, 0.332, 0.0158], ["Ga", 0.1681, 0.6686, 0.0551], ["Ga", 0.3321, 0.9997, 0.0546], ["Ga", 0.1667, 0.166, 0.0544], ["Ga", 0.3316, 0.5001, 0.0563], ["Ga", 0.4973, 0.8328, 0.0564], ["Ga", 0.4995, 0.3322, 0.0558], ["Ga", 0.6682, 0.6653, 0.056], ["Ga", 0.8365, 0.0027, 0.0557], ["Ga", 0.6681, 0.1666, 0.0565], ["Ga", 0.834, 0.5023, 0.0555], ["Ga", 0.9997, 0.8318, 0.0534], ["Ga", 0.0004, 0.333, 0.0564], ["N", 0.0, 0.5, 0.0692], ["N", 0.1667, 0.8333, 0.0692], ["N", 0.0, 0.0, 0.0692], ["N", 0.1667, 0.3333, 0.0692], ["N", 0.3333, 0.6667, 0.0692], ["N", 0.3333, 0.1667, 0.0692], ["N", 0.5, 0.5, 0.0692], ["N", 0.6667, 0.8333, 0.0692], ["N", 0.5, 0.0, 0.0692], ["N", 0.6667, 0.3333, 0.0692], ["N", 0.8333, 0.6667, 0.0692], ["N", 0.8333, 0.1667, 0.0692], ["Ga", 0.0, 0.5, 0.1111], ["Ga", 0.1667, 0.8333, 0.1111], ["Ga", 0.0, 0.0, 0.1111], ["Ga", 0.1667, 0.3333, 0.1111], ["Ga", 0.3333, 0.6667, 0.1111], ["Ga", 0.3333, 0.1667, 0.1111], ["Ga", 0.5, 0.5, 0.1111], ["Ga", 0.6667, 0.8333, 0.1111], ["Ga", 0.5, 0.0, 0.1111], ["Ga", 0.6667, 0.3333, 0.1111], ["Ga", 0.8333, 0.6667, 0.1111], ["Ga", 0.8333, 0.1667, 0.1111], ["N", 0.1667, 0.6667, 0.1248], ["N", 0.3333, 1.0, 0.1248], ["N", 0.1667, 0.1667, 0.1248], ["N", 0.3333, 0.5, 0.1248], ["N", 0.5, 0.8333, 0.1248], ["N", 0.5, 0.3333, 0.1248], ["N", 0.6667, 0.6667, 0.1248], ["N", 0.8333, 1.0, 0.1248], ["N", 0.6667, 0.1667, 0.1248], ["N", 0.8333, 0.5, 0.1248], ["N", 0.0, 0.8333, 0.1248], ["N", 1.0, 0.3333, 0.1248], ["Ga", 0.1667, 0.6667, 0.1666], ["Ga", 0.3333, 1.0, 0.1666], ["Ga", 0.1667, 0.1667, 0.1666], ["Ga", 0.3333, 0.5, 0.1666], ["Ga", 0.5, 0.8333, 0.1666], ["Ga", 0.5, 0.3333, 0.1666], ["Ga", 0.6667, 0.6667, 0.1666], ["Ga", 0.8333, 1.0, 0.1666], ["Ga", 0.6667, 0.1667, 0.1666], ["Ga", 0.8333, 0.5, 0.1666], ["Ga", 0.0, 0.8333, 0.1666], ["Ga", 1.0, 0.3333, 0.1666], ["N", 0.0, 0.5, 0.1803], ["N", 0.1667, 0.8333, 0.1803], ["N", 0.0, 0.0, 0.1803], ["N", 0.1667, 0.3333, 0.1803], ["N", 0.3333, 0.6667, 0.1803], ["N", 0.3333, 0.1667, 0.1803], ["N", 0.5, 0.5, 0.1803], ["N", 0.6667, 0.8333, 0.1803], ["N", 0.5, 0.0, 0.1803], ["N", 0.6667, 0.3333, 0.1803], ["N", 0.8333, 0.6667, 0.1803], ["N", 0.8333, 0.1667, 0.1803], ["Ga", 0.0, 0.5, 0.2222], ["Ga", 0.1667, 0.8333, 0.2222], ["Ga", 0.0, 0.0, 0.2222], ["Ga", 0.1667, 0.3333, 0.2222], ["Ga", 0.3333, 0.6667, 0.2222], ["Ga", 0.3333, 0.1667, 0.2222], ["Ga", 0.5, 0.5, 0.2222], ["Ga", 0.6667, 0.8333, 0.2222], ["Ga", 0.5, 0.0, 0.2222], ["Ga", 0.6667, 0.3333, 0.2222], ["Ga", 0.8333, 0.6667, 0.2222], ["Ga", 0.8333, 0.1667, 0.2222], ["N", 0.1667, 0.6667, 0.2359], ["N", 0.3333, 1.0, 0.2359], ["N", 0.1667, 0.1667, 0.2359], ["N", 0.3333, 0.5, 0.2359], ["N", 0.5, 0.8333, 0.2359], ["N", 0.5, 0.3333, 0.2359], ["N", 0.6667, 0.6667, 0.2359], ["N", 0.8333, 1.0, 0.2359], ["N", 0.6667, 0.1667, 0.2359], ["N", 0.8333, 0.5, 0.2359], ["N", 0.0, 0.8333, 0.2359], ["N", 1.0, 0.3333, 0.2359], ["H", 0.3333, 1.0, 0.2577], ["H", 0.1667, 0.1667, 0.2577], ["H", 0.3333, 0.5, 0.2577], ["H", 0.5, 0.8333, 0.2577], ["H", 0.6667, 0.6667, 0.2577], ["H", 0.6667, 0.1667, 0.2577], ["H", 0.8333, 0.5, 0.2577], ["H", 0.0, 0.8333, 0.2577], ["H", 1.0, 0.3333, 0.2577], ["O", 0.6558, 0.219, 0.784], ["N", 0.3609, 0.6612, 0.9584], ["O", 0.4889, 0.4097, 0.685], ["O", 0.9832, 0.4575, 0.6448], ["Sm", 0.1984, 0.4939, 0.8801], ["N", 0.3074, 0.7269, 0.8907], ["Sm", 0.3653, 0.4861, 0.7497], ["Si", 0.7139, 0.702, 0.6504], ["O", 0.5627, 0.4705, 0.7482], ["O", 0.3706, 0.6169, 0.8448], ["O", 0.9827, 0.9343, 0.8971], ["N", 0.0824, 0.0338, 0.6361], ["O", 0.7109, 0.7414, 0.8882], ["O", 0.0373, 0.1797, 0.7311], ["Sm", 0.7558, 0.7478, 0.8001], ["O", 0.6236, 0.0154, 0.8678], ["Si", 0.4889, 0.1133, 0.6565], ["Sm", 0.7432, 0.8054, 0.7263], ["N", 0.329, 0.3017, 0.6366], ["N", 0.0966, 0.301, 0.6425], ["O", 0.3066, 0.964, 0.8992], ["O", 0.7996, 0.0132, 0.7044], ["O", 0.9399, 0.2856, 0.6908], ["Si", 0.0121, 0.0941, 0.8899], ["Sm", 0.3896, 0.8477, 0.9344], ["O", 0.5834, 0.8, 0.818], ["O", 0.1616, 0.8156, 0.789], ["Sm", 0.8927, 0.7452, 0.8653], ["Si", 0.4072, 0.6465, 0.6972], ["Sm", 0.4997, 0.1538, 0.8746], ["O", 0.7351, 0.8804, 0.7682], ["N", 0.838, 0.6939, 0.7534], ["O", 0.2905, 0.8146, 0.746], ["Sm", 0.3743, 0.9427, 0.7088], ["N", 0.3733, 0.5651, 0.6649], ["O", 0.0356, 0.4154, 0.915], ["Sm", 0.1673, 0.6163, 0.6704], ["O", 0.3842, 0.1654, 0.7933], ["O", 0.5181, 0.6626, 0.7222], ["Si", 0.3174, 0.3224, 0.8968], ["Sm", 0.3956, 0.3325, 0.8262], ["O", 0.9956, 0.4831, 0.9644], ["N", 0.6613, 0.1719, 0.9132], ["O", 0.5782, 0.5478, 0.6378], ["O", 0.3461, 0.4708, 0.9153], ["O", 0.7454, 0.4049, 0.7422], ["O", 0.5596, 0.0315, 0.9631], ["Si", 0.9486, 0.293, 0.6549], ["O", 0.8883, 0.5437, 0.8384], ["O", 0.4509, 0.4784, 0.9642], ["O", 0.3644, 0.1889, 0.9588], ["O", 0.8973, 0.1504, 0.8105], ["Sm", 0.9966, 0.6439, 0.9377], ["N", 0.8077, 0.1884, 0.7459], ["Si", 0.3218, 0.4975, 0.9499], ["O", 0.9431, 0.859, 0.8247], ["Sm", 0.5433, 0.7797, 0.871], ["Sm", 0.0662, 0.5561, 0.8136], ["O", 0.7129, 0.4993, 0.7938], ["O", 0.3198, 0.3828, 0.8655], ["O", 0.1326, 0.7584, 0.6988], ["Sm", 0.7948, 0.8415, 0.929], ["O", 0.4541, 0.3035, 0.9022], ["O", 0.4404, 0.8074, 0.6892], ["O", 0.4615, 0.1116, 0.7428], ["Si", 0.8945, 0.1719, 0.7182], ["O", 0.1848, 0.8276, 0.8482], ["Sm", 0.5656, 0.3984, 0.942], ["O", 0.8539, 0.7122, 0.637], ["O", 0.1587, 0.1588, 0.6849], ["N", 0.8534, 0.2057, 0.9586], ["N", 0.1829, 0.8326, 0.9556], ["N", 0.1608, 0.3651, 0.9608], ["N", 0.3022, 0.6719, 0.793], ["O", 0.3055, 0.2705, 0.7327], ["O", 0.7439, 0.7307, 0.6835], ["O", 0.5578, 0.2495, 0.6366], ["Si", 0.0425, 0.2261, 0.8278], ["O", 0.4475, 0.5379, 0.7958], ["Si", 0.8001, 0.3156, 0.7624], ["Sm", 0.0917, 0.8919, 0.6665], ["O", 0.1723, 0.2227, 0.8116], ["Si", 0.6909, 0.1787, 0.9489], ["Si", 0.7266, 0.4827, 0.8292], ["O", 0.5732, 0.1252, 0.6866], ["Si", 0.1627, 0.196, 0.6507], ["N", 0.804, 0.163, 0.6404], ["Si", 0.4843, 0.1238, 0.7771], ["Si", 0.428, 0.4482, 0.6577], ["Sm", 0.1767, 0.992, 0.8207], ["Si", 0.4255, 0.6587, 0.8123], ["O", 0.3308, 0.0465, 0.6705], ["O", 0.0199, 0.1305, 0.8564], ["O", 0.6176, 0.8989, 0.9163], ["Sm", 0.6642, 0.9813, 0.6663], ["O", 0.2594, 0.5595, 0.7148], ["O", 0.454, 0.9664, 0.7887], ["Sm", 0.068, 0.7831, 0.7427], ["N", 0.1623, 0.195, 0.9069], ["O", 0.9856, 0.9748, 0.9576], ["O", 0.051, 0.7204, 0.8941], ["Sm", 0.1856, 0.0277, 0.9338], ["Si", 0.2166, 0.8094, 0.8817], ["Si", 0.3078, 0.8151, 0.7802], ["O", 0.4939, 0.9862, 0.6387], ["O", 0.1224, 0.9878, 0.7257], ["Si", 0.0104, 0.3562, 0.9476], ["O", 0.6784, 0.8209, 0.6376], ["N", 0.7905, 0.6401, 0.9523], ["Sm", 0.7098, 0.0323, 0.7893], ["O", 0.1586, 0.7734, 0.64], ["O", 0.6909, 0.6027, 0.8393], ["O", 0.0798, 0.3881, 0.8372], ["O", 0.608, 0.3334, 0.841], ["O", 0.3297, 0.1366, 0.8498], ["Si", 0.7218, 0.5256, 0.7589], ["Sm", 0.5226, 0.3035, 0.7167], ["Si", 0.1583, 0.15, 0.7196], ["O", 0.6742, 0.3079, 0.9633], ["O", 0.8631, 0.0829, 0.9009], ["O", 0.9312, 0.4369, 0.7797], ["Si", 0.7005, 0.0538, 0.8993]]}, "structure_after_r2scan": {"lattice_angstrom": [[9.567, 5.524, 0.0], [-9.567, 5.524, 0.0], [0.0, 0.0, 46.758]], "sites_fractional": [["Ga", 0.9961, 0.4925, 0.6006], ["Ga", 0.1665, 0.8326, 0.6024], ["Ga", 0.0094, 0.0031, 0.5979], ["Ga", 0.1584, 0.3302, 0.602], ["Ga", 0.3401, 0.6604, 0.603], ["Ga", 0.3271, 0.184, 0.6024], ["Ga", 0.5062, 0.4993, 0.5972], ["Ga", 0.6712, 0.8336, 0.5971], ["Ga", 0.4956, 0.0021, 0.5985], ["Ga", 0.6606, 0.3249, 0.6012], ["Ga", 0.8396, 0.6681, 0.5957], ["Ga", 0.8289, 0.162, 0.5997], ["N", 0.1713, 0.6619, 0.589], ["N", 0.3283, 0.0066, 0.5884], ["N", 0.1674, 0.1764, 0.5836], ["N", 0.3346, 0.4974, 0.5876], ["N", 0.4985, 0.8315, 0.5879], ["N", 0.5027, 0.3339, 0.5855], ["N", 0.669, 0.6664, 0.5843], ["N", 0.8365, 0.9988, 0.5856], ["N", 0.6633, 0.1641, 0.5851], ["N", 0.8305, 0.4938, 0.5874], ["N", 0.0056, 0.832, 0.5844], ["N", 0.9958, 0.3312, 0.5854], ["Ga", 0.1675, 0.666, 0.5458], ["Ga", 0.3313, 0.0016, 0.5458], ["Ga", 0.1678, 0.1688, 0.5437], ["Ga", 0.3318, 0.499, 0.545], ["Ga", 0.4986, 0.8326, 0.5448], ["Ga", 0.4999, 0.332, 0.5443], ["Ga", 0.6668, 0.6665, 0.5431], ["Ga", 0.835, 0.0012, 0.5442], ["Ga", 0.6669, 0.1671, 0.5442], ["Ga", 0.8327, 0.4975, 0.5448], ["Ga", 0.0019, 0.8343, 0.5437], ["Ga", 0.0001, 0.3328, 0.5445], ["N", 0.0, 0.5, 0.5308], ["N", 0.1667, 0.8333, 0.5308], ["N", 0.0, 0.0, 0.5308], ["N", 0.1667, 0.3333, 0.5308], ["N", 0.3333, 0.6667, 0.5308], ["N", 0.3333, 0.1667, 0.5308], ["N", 0.5, 0.5, 0.5308], ["N", 0.6667, 0.8333, 0.5308], ["N", 0.5, 0.0, 0.5308], ["N", 0.6667, 0.3333, 0.5308], ["N", 0.8333, 0.6667, 0.5308], ["N", 0.8333, 0.1667, 0.5308], ["Ga", 0.0, 0.5, 0.489], ["Ga", 0.1667, 0.8333, 0.489], ["Ga", 0.0, 0.0, 0.489], ["Ga", 0.1667, 0.3333, 0.489], ["Ga", 0.3333, 0.6667, 0.489], ["Ga", 0.3333, 0.1667, 0.489], ["Ga", 0.5, 0.5, 0.489], ["Ga", 0.6667, 0.8333, 0.489], ["Ga", 0.5, 0.0, 0.489], ["Ga", 0.6667, 0.3333, 0.489], ["Ga", 0.8333, 0.6667, 0.489], ["Ga", 0.8333, 0.1667, 0.489], ["N", 0.1667, 0.6667, 0.4753], ["N", 0.3333, 1.0, 0.4753], ["N", 0.1667, 0.1667, 0.4753], ["N", 0.3333, 0.5, 0.4753], ["N", 0.5, 0.8333, 0.4753], ["N", 0.5, 0.3333, 0.4753], ["N", 0.6667, 0.6667, 0.4753], ["N", 0.8333, 1.0, 0.4753], ["N", 0.6667, 0.1667, 0.4753], ["N", 0.8333, 0.5, 0.4753], ["N", 0.0, 0.8333, 0.4753], ["N", 1.0, 0.3333, 0.4753], ["Ga", 0.1667, 0.6667, 0.4334], ["Ga", 0.3333, 1.0, 0.4334], ["Ga", 0.1667, 0.1667, 0.4334], ["Ga", 0.3333, 0.5, 0.4334], ["Ga", 0.5, 0.8333, 0.4334], ["Ga", 0.5, 0.3333, 0.4334], ["Ga", 0.6667, 0.6667, 0.4334], ["Ga", 0.8333, 1.0, 0.4334], ["Ga", 0.6667, 0.1667, 0.4334], ["Ga", 0.8333, 0.5, 0.4334], ["Ga", 0.0, 0.8333, 0.4334], ["Ga", 1.0, 0.3333, 0.4334], ["N", 0.0, 0.5, 0.4197], ["N", 0.1667, 0.8333, 0.4197], ["N", 0.0, 0.0, 0.4197], ["N", 0.1667, 0.3333, 0.4197], ["N", 0.3333, 0.6667, 0.4197], ["N", 0.3333, 0.1667, 0.4197], ["N", 0.5, 0.5, 0.4197], ["N", 0.6667, 0.8333, 0.4197], ["N", 0.5, 0.0, 0.4197], ["N", 0.6667, 0.3333, 0.4197], ["N", 0.8333, 0.6667, 0.4197], ["N", 0.8333, 0.1667, 0.4197], ["Ga", 0.0, 0.5, 0.3779], ["Ga", 0.1667, 0.8333, 0.3779], ["Ga", 0.0, 0.0, 0.3779], ["Ga", 0.1667, 0.3333, 0.3779], ["Ga", 0.3333, 0.6667, 0.3779], ["Ga", 0.3333, 0.1667, 0.3779], ["Ga", 0.5, 0.5, 0.3779], ["Ga", 0.6667, 0.8333, 0.3779], ["Ga", 0.5, 0.0, 0.3779], ["Ga", 0.6667, 0.3333, 0.3779], ["Ga", 0.8333, 0.6667, 0.3779], ["Ga", 0.8333, 0.1667, 0.3779], ["N", 0.1667, 0.6667, 0.3642], ["N", 0.3333, 1.0, 0.3642], ["N", 0.1667, 0.1667, 0.3642], ["N", 0.3333, 0.5, 0.3642], ["N", 0.5, 0.8333, 0.3642], ["N", 0.5, 0.3333, 0.3642], ["N", 0.6667, 0.6667, 0.3642], ["N", 0.8333, 1.0, 0.3642], ["N", 0.6667, 0.1667, 0.3642], ["N", 0.8333, 0.5, 0.3642], ["N", 0.0, 0.8333, 0.3642], ["N", 1.0, 0.3333, 0.3642], ["H", 0.3333, 1.0, 0.3424], ["H", 0.1667, 0.1667, 0.3424], ["H", 0.3333, 0.5, 0.3424], ["H", 0.5, 0.8333, 0.3424], ["H", 0.6667, 0.6667, 0.3424], ["H", 0.6667, 0.1667, 0.3424], ["H", 0.8333, 0.5, 0.3424], ["H", 0.0, 0.8333, 0.3424], ["H", 1.0, 0.3333, 0.3424], ["Ga", 0.001, 0.4985, 0.005], ["Ga", 0.1668, 0.8311, 0.9958], ["Ga", 0.9993, 0.9937, 0.9972], ["Ga", 0.1631, 0.3311, 0.0008], ["Ga", 0.3299, 0.6632, 0.9982], ["Ga", 0.3373, 0.1687, 0.9983], ["Ga", 0.4922, 0.499, 0.004], ["Ga", 0.6633, 0.8332, 0.0078], ["Ga", 0.5046, 0.0051, 0.0018], ["Ga", 0.6725, 0.3321, 0.003], ["Ga", 0.8262, 0.6632, 0.9941], ["Ga", 0.8377, 0.17, 0.9995], ["N", 0.1694, 0.6691, 0.014], ["N", 0.3342, 0.0003, 0.0127], ["N", 0.1659, 0.1629, 0.0124], ["N", 0.3277, 0.499, 0.0159], ["N", 0.496, 0.8327, 0.0142], ["N", 0.5037, 0.3349, 0.0139], ["N", 0.6648, 0.6659, 0.0136], ["N", 0.8345, 1.0, 0.0128], ["N", 0.6716, 0.1665, 0.0157], ["N", 0.8328, 0.5038, 0.0141], ["N", 0.9961, 0.8268, 0.0118], ["N", 0.9987, 0.3292, 0.0162], ["Ga", 0.1683, 0.6689, 0.0552], ["Ga", 0.3319, 0.9994, 0.0546], ["Ga", 0.1666, 0.1659, 0.0545], ["Ga", 0.3313, 0.5001, 0.0563], ["Ga", 0.4969, 0.8327, 0.0563], ["Ga", 0.4997, 0.3321, 0.0557], ["Ga", 0.6681, 0.6652, 0.0561], ["Ga", 0.8365, 0.0026, 0.0556], ["Ga", 0.6678, 0.1666, 0.0564], ["Ga", 0.8332, 0.5018, 0.0555], ["Ga", 0.9997, 0.8316, 0.0535], ["Ga", 0.0002, 0.3325, 0.0566], ["N", 0.0, 0.5, 0.0692], ["N", 0.1667, 0.8333, 0.0692], ["N", 0.0, 0.0, 0.0692], ["N", 0.1667, 0.3333, 0.0692], ["N", 0.3333, 0.6667, 0.0692], ["N", 0.3333, 0.1667, 0.0692], ["N", 0.5, 0.5, 0.0692], ["N", 0.6667, 0.8333, 0.0692], ["N", 0.5, 0.0, 0.0692], ["N", 0.6667, 0.3333, 0.0692], ["N", 0.8333, 0.6667, 0.0692], ["N", 0.8333, 0.1667, 0.0692], ["Ga", 0.0, 0.5, 0.1111], ["Ga", 0.1667, 0.8333, 0.1111], ["Ga", 0.0, 0.0, 0.1111], ["Ga", 0.1667, 0.3333, 0.1111], ["Ga", 0.3333, 0.6667, 0.1111], ["Ga", 0.3333, 0.1667, 0.1111], ["Ga", 0.5, 0.5, 0.1111], ["Ga", 0.6667, 0.8333, 0.1111], ["Ga", 0.5, 0.0, 0.1111], ["Ga", 0.6667, 0.3333, 0.1111], ["Ga", 0.8333, 0.6667, 0.1111], ["Ga", 0.8333, 0.1667, 0.1111], ["N", 0.1667, 0.6667, 0.1248], ["N", 0.3333, 1.0, 0.1248], ["N", 0.1667, 0.1667, 0.1248], ["N", 0.3333, 0.5, 0.1248], ["N", 0.5, 0.8333, 0.1248], ["N", 0.5, 0.3333, 0.1248], ["N", 0.6667, 0.6667, 0.1248], ["N", 0.8333, 1.0, 0.1248], ["N", 0.6667, 0.1667, 0.1248], ["N", 0.8333, 0.5, 0.1248], ["N", 0.0, 0.8333, 0.1248], ["N", 1.0, 0.3333, 0.1248], ["Ga", 0.1667, 0.6667, 0.1666], ["Ga", 0.3333, 1.0, 0.1666], ["Ga", 0.1667, 0.1667, 0.1666], ["Ga", 0.3333, 0.5, 0.1666], ["Ga", 0.5, 0.8333, 0.1666], ["Ga", 0.5, 0.3333, 0.1666], ["Ga", 0.6667, 0.6667, 0.1666], ["Ga", 0.8333, 1.0, 0.1666], ["Ga", 0.6667, 0.1667, 0.1666], ["Ga", 0.8333, 0.5, 0.1666], ["Ga", 0.0, 0.8333, 0.1666], ["Ga", 1.0, 0.3333, 0.1666], ["N", 0.0, 0.5, 0.1803], ["N", 0.1667, 0.8333, 0.1803], ["N", 0.0, 0.0, 0.1803], ["N", 0.1667, 0.3333, 0.1803], ["N", 0.3333, 0.6667, 0.1803], ["N", 0.3333, 0.1667, 0.1803], ["N", 0.5, 0.5, 0.1803], ["N", 0.6667, 0.8333, 0.1803], ["N", 0.5, 0.0, 0.1803], ["N", 0.6667, 0.3333, 0.1803], ["N", 0.8333, 0.6667, 0.1803], ["N", 0.8333, 0.1667, 0.1803], ["Ga", 0.0, 0.5, 0.2222], ["Ga", 0.1667, 0.8333, 0.2222], ["Ga", 0.0, 0.0, 0.2222], ["Ga", 0.1667, 0.3333, 0.2222], ["Ga", 0.3333, 0.6667, 0.2222], ["Ga", 0.3333, 0.1667, 0.2222], ["Ga", 0.5, 0.5, 0.2222], ["Ga", 0.6667, 0.8333, 0.2222], ["Ga", 0.5, 0.0, 0.2222], ["Ga", 0.6667, 0.3333, 0.2222], ["Ga", 0.8333, 0.6667, 0.2222], ["Ga", 0.8333, 0.1667, 0.2222], ["N", 0.1667, 0.6667, 0.2359], ["N", 0.3333, 1.0, 0.2359], ["N", 0.1667, 0.1667, 0.2359], ["N", 0.3333, 0.5, 0.2359], ["N", 0.5, 0.8333, 0.2359], ["N", 0.5, 0.3333, 0.2359], ["N", 0.6667, 0.6667, 0.2359], ["N", 0.8333, 1.0, 0.2359], ["N", 0.6667, 0.1667, 0.2359], ["N", 0.8333, 0.5, 0.2359], ["N", 0.0, 0.8333, 0.2359], ["N", 1.0, 0.3333, 0.2359], ["H", 0.3333, 1.0, 0.2577], ["H", 0.1667, 0.1667, 0.2577], ["H", 0.3333, 0.5, 0.2577], ["H", 0.5, 0.8333, 0.2577], ["H", 0.6667, 0.6667, 0.2577], ["H", 0.6667, 0.1667, 0.2577], ["H", 0.8333, 0.5, 0.2577], ["H", 0.0, 0.8333, 0.2577], ["H", 1.0, 0.3333, 0.2577], ["O", 0.6553, 0.2393, 0.7812], ["N", 0.3535, 0.6562, 0.9583], ["O", 0.4209, 0.4311, 0.6884], ["O", 0.9751, 0.4511, 0.641], ["Sm", 0.1766, 0.4793, 0.8808], ["N", 0.3003, 0.7193, 0.8858], ["Sm", 0.348, 0.4705, 0.7387], ["Si", 0.7105, 0.6927, 0.6494], ["O", 0.5509, 0.4725, 0.7415], ["O", 0.3684, 0.5863, 0.8374], ["O", 0.9739, 0.9356, 0.8955], ["N", 0.0848, 0.0283, 0.6338], ["O", 0.6984, 0.7215, 0.8892], ["O", 0.0573, 0.2221, 0.7278], ["Sm", 0.7331, 0.7459, 0.7978], ["O", 0.6121, 0.0088, 0.8657], ["Si", 0.5207, 0.1446, 0.6567], ["Sm", 0.7534, 0.8259, 0.7252], ["N", 0.3269, 0.297, 0.6365], ["N", 0.0971, 0.2969, 0.6423], ["O", 0.2884, 0.9501, 0.8959], ["O", 0.82, 0.0402, 0.703], ["O", 0.9431, 0.3091, 0.6886], ["Si", 0.0006, 0.094, 0.8884], ["Sm", 0.383, 0.8442, 0.9324], ["O", 0.5684, 0.809, 0.8157], ["O", 0.1563, 0.8413, 0.787], ["Sm", 0.8816, 0.7378, 0.864], ["Si", 0.4057, 0.6634, 0.6884], ["Sm", 0.4848, 0.1446, 0.8712], ["O", 0.7261, 0.8959, 0.7664], ["N", 0.8167, 0.693, 0.7534], ["O", 0.2898, 0.8282, 0.7453], ["Sm", 0.3638, 0.9513, 0.7059], ["N", 0.3624, 0.5894, 0.6527], ["O", 0.0191, 0.4137, 0.9169], ["Sm", 0.1472, 0.6176, 0.6689], ["O", 0.3835, 0.197, 0.7896], ["O", 0.5277, 0.6923, 0.7111], ["Si", 0.3041, 0.3161, 0.8974], ["Sm", 0.3915, 0.3648, 0.8243], ["O", 0.9897, 0.4747, 0.9664], ["N", 0.649, 0.1617, 0.9131], ["O", 0.5699, 0.5396, 0.6404], ["O", 0.3461, 0.4659, 0.9166], ["O", 0.7396, 0.4159, 0.7386], ["O", 0.5573, 0.024, 0.9632], ["Si", 0.948, 0.2936, 0.6531], ["O", 0.864, 0.5462, 0.8352], ["O", 0.4458, 0.475, 0.9654], ["O", 0.3615, 0.1865, 0.9595], ["O", 0.8849, 0.1622, 0.8111], ["Sm", 0.9875, 0.6318, 0.9374], ["N", 0.8187, 0.2132, 0.7446], ["Si", 0.3173, 0.4926, 0.9506], ["O", 0.921, 0.8615, 0.8243], ["Sm", 0.5318, 0.7616, 0.8676], ["Sm", 0.0652, 0.5792, 0.8145], ["O", 0.6787, 0.4901, 0.791], ["O", 0.3106, 0.3816, 0.8668], ["O", 0.1218, 0.7699, 0.6981], ["Sm", 0.7844, 0.8387, 0.9296], ["O", 0.4293, 0.2804, 0.9024], ["O", 0.4196, 0.8152, 0.6816], ["O", 0.4664, 0.1299, 0.7402], ["Si", 0.9038, 0.1994, 0.7168], ["O", 0.1599, 0.813, 0.8455], ["Sm", 0.5611, 0.396, 0.9406], ["O", 0.8438, 0.6943, 0.6347], ["O", 0.1314, 0.1274, 0.6833], ["N", 0.8476, 0.1979, 0.9587], ["N", 0.1763, 0.8278, 0.9555], ["N", 0.1559, 0.3606, 0.9612], ["N", 0.2941, 0.7013, 0.7945], ["O", 0.293, 0.2361, 0.7293], ["O", 0.7734, 0.7401, 0.681], ["O", 0.6056, 0.2895, 0.6395], ["Si", 0.0309, 0.2356, 0.8273], ["O", 0.4436, 0.5662, 0.7851], ["Si", 0.8012, 0.3366, 0.76], ["Sm", 0.0245, 0.8644, 0.6672], ["O", 0.1597, 0.2386, 0.8096], ["Si", 0.6853, 0.171, 0.9484], ["Si", 0.7025, 0.4778, 0.8262], ["O", 0.5985, 0.1335, 0.6859], ["Si", 0.1583, 0.1859, 0.6499], ["N", 0.8073, 0.158, 0.6391], ["Si", 0.4823, 0.1509, 0.7745], ["Si", 0.4031, 0.4534, 0.6549], ["Sm", 0.157, 0.0131, 0.8179], ["Si", 0.4153, 0.6667, 0.8069], ["O", 0.3787, 0.1203, 0.6732], ["O", 0.0165, 0.135, 0.8548], ["O", 0.6089, 0.8924, 0.9139], ["Sm", 0.6659, 0.9804, 0.6665], ["O", 0.2604, 0.5683, 0.7064], ["O", 0.4441, 0.9933, 0.7881], ["Sm", 0.0464, 0.7682, 0.7436], ["N", 0.1433, 0.2001, 0.9069], ["O", 0.9836, 0.9737, 0.9582], ["O", 0.0416, 0.7043, 0.8922], ["Sm", 0.1817, 0.0288, 0.9325], ["Si", 0.2028, 0.7973, 0.8784], ["Si", 0.3031, 0.8405, 0.7796], ["O", 0.496, 0.0093, 0.6379], ["O", 0.055, 0.9691, 0.7265], ["Si", 0.0032, 0.3497, 0.9489], ["O", 0.6804, 0.8139, 0.637], ["N", 0.7839, 0.6358, 0.9536], ["Sm", 0.6928, 0.0422, 0.7899], ["O", 0.1432, 0.7829, 0.6404], ["O", 0.6534, 0.5879, 0.8371], ["O", 0.0639, 0.3935, 0.8375], ["O", 0.5945, 0.3276, 0.8386], ["O", 0.3142, 0.1439, 0.8477], ["Si", 0.7011, 0.5239, 0.7561], ["Sm", 0.514, 0.3042, 0.7082], ["Si", 0.1362, 0.1368, 0.7182], ["O", 0.6697, 0.3009, 0.9631], ["O", 0.8516, 0.083, 0.8983], ["O", 0.9301, 0.4694, 0.7761], ["Si", 0.6875, 0.0472, 0.8972]]}, "definitions": "The barrier for holes is the channel's valence edge less the insulator's, and that for electrons is the insulator's conduction edge less the channel's. By our own rule, the glass's valence edge passes over one filled level for every 20 anions, which in oxides usually puts it 0.2 to 0.7 eV under the highest, and with nitrogen can put it further. Its conduction edge passes over up to as many empty levels that are spread over fewer than ten atoms.", "run_times": ["r²SCAN and HSE06 on the channel's crystal in our DFT code (4 atoms): 11 s on 16 vCPUs (Intel Xeon).", "melt, quench and vibrations of the glass with PET-MAD, 6 runs (109 atoms): 1,698 to 2,359 s each on 4 vCPUs (AMD EPYC).", "r²SCAN relaxation of the glass in our DFT code, 6 runs (109 atoms): 157 to 579 s each on 16 vCPUs (AMD EPYC, Intel Xeon).", "levels of the glass in our DFT code, once with HSE06 and twice with dielectric-dependent PBE0, 6 runs (109 atoms): 177 to 545 s each on 16 vCPUs (AMD EPYC, Intel Xeon).", "melt and quench of the insulator on the channel with PET-MAD, 10 runs (290 atoms): 582 to 1,493 s each on 16 vCPUs (AMD EPYC, Intel Xeon).", "r²SCAN relaxation of the stack in our DFT code, 10 runs (380 atoms): 425 to 920 s each on 16 vCPUs (AMD EPYC, Intel Xeon)."]}